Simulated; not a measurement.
{"formula": "Ba2NbN3", "space_group": "Cmce", "property": "refractive index and optical absorption", "method": {"name": "r²SCAN by independent particles, moved to HSE06's gap, without excitons, local fields, phonons or spin–orbit coupling", "program": "dft", "known_error": "In our tests on 54 crystals with direct gaps over 1.2 eV, it missed the refractive index measured below the gap by 3% on average, while Abbe numbers were about a quarter too high, and absorption near the edge was often only half the measured."}, "notes": ["The onsets share the error of HSE06's gap. In our tests on 150 semiconductors to which it gave 1 to 4 eV, HSE06 missed the measured gap by 0.3 eV on average, and was up to about 1 eV too narrow in ionic ones.", "Coordinates of k are in the reciprocal axes of the conventional cell.", "The remaining notes are on the crystal's structure and ground state.", "The gap in r²SCAN is typically 20 to 30% too narrow, by our tests."], "values": {"refractive_index_at_long_wavelengths": 2.43, "electronic_permittivity": 5.9, "refractive_index_at_589_nm": 2.59, "refractive_index_at_589_nm_by_polarisation": {"along a": 2.51, "along b": 2.62, "along c": 2.65}, "birefringence_at_long_wavelengths": 0.12, "birefringence_at_589_nm": 0.137, "abbe_number": 10, "onset_of_direct_absorption_at_1_per_μm_eV": 3.07, "onset_above_band_gap_eV": 0.16, "onset_of_direct_absorption_at_10_per_μm_eV": 3.38, "direct_absorption_at_589_nm_per_μm": 0, "efficiency_of_an_ideal_solar_cell_0.5_μm_thick_by_direct_absorption_percent": 4.6}, "structure": {"cell": {"a": 6.17, "b": 11.899, "c": 13.262}, "sites": [["Ba", "8f", 0, 0.0532, 0.142], ["Ba", "8f", 0, 0.1346, 0.5781], ["Nb", "8f", 0, 0.2486, 0.3356], ["N", "8e", 0.25, 0.2889, 0.25], ["N", "8f", 0, 0.0914, 0.3686], ["N", "8f", 0, 0.1587, 0.953]], "relaxed_in": "r²SCAN", "starting_structure": "a guess, made by putting other elements into another crystal's structure, and relaxing or resizing it with learned potentials"}, "ground_state": {"method": "r²SCAN", "program": "dft", "energy_above_hull_meV_per_atom": 6, "magnetic_order": "none"}, "notes_on_the_results": {"notes": ["Every transition is moved up by 0.61 eV, which makes the least direct gap 2.90 eV, as in HSE06. That is also its band gap.", "The transition across r²SCAN's least direct gap, at the zone-boundary point k = (0, 1, 0), is weak: its Kane energy 2|p|²/m is 0.54 eV, as a mean over polarisations (0.00 along a, 0.00 along b and 1.6 along c). The first transition at that point whose mean Kane energy is 1 eV or more lies 0.48 eV higher.", "Some polarisation reaches 1 per μm at 2.91 eV, and at 3.09 eV all of them do, a spread of 0.18 eV. By axis, it is first reached at 3.09 eV along a, 3.09 eV along b and 2.91 eV along c.", "Up to 10 eV, the mean ε₂, smoothed by 0.1 eV, has peaks of 6.8 at 4.4 eV and 6.6 at 7.2 eV.", "Sunlight (AM1.5G) offers 2.4 mA/cm² above the band gap of 2.90 eV, of which a film 500 nm thick on a mirror, with no reflection at its front, absorbs 1.9. With only the radiative loss of a perfect absorber with that gap, a film's efficiency would be 4.6%.", "The remaining notes are on the crystal's structure and ground state.", "The crystal lies 6 meV per atom above another structure of this formula, one from the Materials Project in space group C2/c."]}, "run_times": {"this_property": ["HSE06 single point with band energies (24 atoms, 24 k-points, bands at 3 k-points): 13 s on 32 vCPUs (AMD EPYC).", "r²SCAN single point with independent-particle optics (24 atoms, 48 k-points, 24-point k-mesh for the optics, 249 bands, k·p interpolation between the k-points): 3.1 min on 4 vCPUs (AMD EPYC).", "r²SCAN single point with independent-particle optics (24 atoms, 48 k-points, 1 k-point for the optics, 99 empty bands): 58 s on 4 vCPUs (AMD EPYC).", "Together these used 23 vCPU-minutes."]}}